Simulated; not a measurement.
{"step": "CH2* → CH* + H*", "face": "NiSi(010)", "about": "Part of a network of reactions for the thermal atomic layer deposition of NiSi on itself. The slab was cut from the crystal at rev-vdW-DF2's lattice (a = 5.156, b = 3.364, c = 5.600 Å), and is 6.7 Å thick, with its lowest 40% of atoms held and Ni and Si outermost. In rev-vdW-DF2 its surface energy is 16% above that of the lowest face that was tried, (111), at chemical potentials midway between those of the film's equilibria with its two neighbouring solids. In rev-vdW-DF2's tests of this slab with Cl, CO and an adatom, a finer k-mesh than the energies' moved an energy of adsorption by up to 0.01 eV (0.9%), a wider cell (where the site was the same) by 0.05 eV (3.9%), and more held layers by 0.03 eV (2.3%), where the percentages are of those energies' mean size. Large adsorbates in the wide cell also shift the top atoms sideways, by up to 0.5 Å, which those tests don't cover. ", "method": "Plane-wave PAW DFT in our DFT code. rev-vdW-DF2 made the structures and vibrations, from starts that learned potentials proposed, and r²SCAN+rVV10, optB88-vdW and RPBE are single points on those structures. optB88-vdW is close kin to rev-vdW-DF2, so their agreement shows little, and RPBE has no dispersion, so it binds large fragments too weakly. A star marks what is adsorbed. Each fragment is alone in its cell on a clean face, where a film that grows is crowded and rough. Energies are electronic, with no zero-point energy unless they say so. The slab is Ni40Si40, with its lowest 32 atoms held, in a cell of 1.16 nm² by 22.5 Å, with a dipole correction. Its k-mesh is 2×2 shifted for structures and 3×3 shifted for energies, which are extrapolated from a Gaussian smearing of 0.2 eV. Each energy had a search for lower electronic states. rev-vdW-DF2's also tested for a magnet, and the other methods have spin only where it found one. Wavenumbers are with the slab held still, so by the reduced mass the stretch of a bond to one of its atoms is too low, by up to about half where that atom is much the lighter. Reactants and products are each at their lowest found, and apart, from runs that aren't among those timed here. Atoms count as bonded within 1.22 times the sum of their covalent radii plus 0.1 Å, and hollows of different stacking aren't told apart.", "search": "The learned potential PET-MAD began 18 scans and 40 guesses with the bonds half made, and refined the lowest, which it also tried at 24 other places. Another learned potential climbed from 32 copies of the lowest tops. DFT tried 1 of the lowest paths, and a lower one may exist. Moves between sites and conformers are taken to be faster than the step. One calculator jumped between all these structures, which is the likely cause of any warning on its trajectory's energy.", "known_errors": ["Against 15 barriers of small molecules on Ru, Rh, Ir and NiAl, derived from measurements (three are those of functionals that match molecular beams, one of them RPBE), the mean absolute error was 0.41 eV (46% of the mean size) in rev-vdW-DF2, 0.50 (55%) in r²SCAN+rVV10, 0.35 (39%) in optB88-vdW and 0.16 (18%) in RPBE. On average rev-vdW-DF2 put the 7 from the gas 0.56 eV (77%) too low, the 5 splittings on the surface 0.29 eV (31%) too low and the 3 recombinations 0.28 eV (22%) too high. In rev-vdW-DF2, 29 differences between them of over 0.2 eV (0.87 on average) were 58% off, and 86% had the right sign. So rev-vdW-DF2 missed our pass mark (0.2 eV and 25%, with differences under 50% off and 85% right in sign). RPBE met it. Trends between faces are barely tested. No measured case had a halogen, a precursor or a large ligand, or was on Mo or a silicide.", "A random 162 steps were searched again on PET-MAD alone, about three times as hard and from another seed. In rev-vdW-DF2 its top was over 0.1 eV lower (about 14% of a typical barrier) in 24, and that much higher in 11. Only 10 of the lower ones were converged saddles that lead to the products, and those were at most 0.5 eV lower.", "As a test of the program alone, VASP made r²SCAN+rVV10 single points on the same structures for 1099 steps of smaller fragments without spin. Its barriers differed from our DFT code's by a mean 0.004 eV (0.6% of their mean size), and by at most 0.03."], "outcome": "The top is a saddle that was converged on DFT's forces, with a negative curvature along its mode. DFT relaxations from its two sides gave the structures before and after it. Those could stop at 0.05 eV/Å, so either may be a shelf and no true minimum.", "top_above_the_reactants_eV": {"rev-vdW-DF2": 0.82, "r²SCAN+rVV10": 0.87, "optB88-vdW": 0.9, "RPBE": 0.92, "range": "0.10 eV, 11% of their mean size (0.08 eV without RPBE)"}, "reaction_energy_eV": {"rev-vdW-DF2": 0.21, "r²SCAN+rVV10": 0.13, "optB88-vdW": 0.22, "RPBE": 0.3, "range": "0.17 eV, 79% of their mean size (0.09 eV without RPBE)", "signs": "agree"}, "rates": {"about": "By transition-state theory, at kT/h over the highest in free energy of the top and the two sides, with no tunnelling, diffusion or count of equivalent paths. Where two fragments meet, a constant is per site, and is to be multiplied by both coverages. The adsorbate's atoms vibrate harmonically on a rigid slab, with imaginary modes and those under 50 cm⁻¹ raised to that, which understates the entropy of what is loosely bound.", "°C": [200, 300, 400], "forward": {"rev-vdW-DF2_zero_point_change_to_the_top_eV": -0.14, "rev-vdW-DF2_prefactor_over_the_top_at_300_°C_per_s": "5.8e+12", "log10_rate_constant_per_s": {"rev-vdW-DF2": [5.4, 6.8, 7.7], "r²SCAN+rVV10": [4.9, 6.3, 7.3], "optB88-vdW": [4.6, 6.1, 7.1], "RPBE": [4.4, 5.9, 7.0], "range": [1.0, 0.9, 0.7], "range_without_RPBE": [0.8, 0.7, 0.6]}}, "backward": {"rev-vdW-DF2_zero_point_change_to_the_top_eV": -0.03, "rev-vdW-DF2_prefactor_over_the_top_at_300_°C_per_s": "6.6e+12", "log10_rate_constant_per_s": {"rev-vdW-DF2": [6.6, 7.7, 8.5], "r²SCAN+rVV10": [5.3, 6.6, 7.5], "optB88-vdW": [5.9, 7.2, 8.0], "RPBE": [6.6, 7.7, 8.5], "range": [1.3, 1.1, 1.0], "range_without_RPBE": [1.3, 1.1, 1.0]}}}, "in_rev-vdW-DF2": {"apart": {"CH2*": "C to 2 Si", "CH*": "C to 1 Ni and 2 Si", "H*": "H to 1 Si"}, "along_the_path": {"before": {"eV_against_the_top_on_the_structures_mesh": -0.83, "parting_C1–H2_Å": 1.11, "bonded": "C to 2 Si"}, "top": {"eV_against_the_top_on_the_structures_mesh": 0.0, "parting_C1–H2_Å": 1.73, "bonded": "C to 1 Ni and 2 Si; H to 1 Ni"}, "after": {"eV_against_the_top_on_the_structures_mesh": -0.24, "parting_C1–H2_Å": 2.43, "bonded": "C to 1 Ni and 2 Si; H to 2 Ni"}}, "at_the_top": {"bonds_to_the_slab_Å": {"C1–Si(s)": [1.89, 1.91], "C1–Ni(s)": [2.13], "H2–Ni(s)": [1.56]}, "own_bonds_Å": {"C1–H3": 1.1}, "bader_charge_e": -1.47, "bader_charges_e": {"C1": -1.47, "H2": -0.06, "H3": 0.07}, "work_function_eV": {"clean": 5.01, "with_it": 4.83}, "d_band_centre_of_the_bonded_atoms_when_clean_eV": -1.77, "largest_move_of_a_slab_atom_Å": 0.21, "wavenumbers_cm-1": "946i 341 522 574 643 856 919 1583 3002", "structure_Å": "C1 0.00 0.00 1.00; H2 1.20 1.24 0.85; H3 0.05 0.04 2.10; Si(s) 0.38 -1.61 0.10; Si(s) -1.40 0.87 0.04; Ni(s) 1.87 0.13 -0.02"}}, "run_times": ["a search for a fragment's poses with the learned potential PET-MAD (83 atoms): 95 s on 16 vCPUs (Intel Xeon).", "a search for a step's saddles with the learned potential PET-MAD (83 atoms): 761 s on 16 vCPUs (AMD EPYC).", "rev-vdW-DF2 search for a saddle and its ends in our DFT code, with the learned potential PET-MAD choosing the steps (83 atoms): 283 s on 16 vCPUs (AMD EPYC).", "rev-vdW-DF2 relaxation of a slab in our DFT code (80 atoms): 40 s on 16 vCPUs (Intel Xeon).", "rev-vdW-DF2 single point on a slab in our DFT code, with a search for lower electronic states, 3 runs (80 to 83 atoms): 25 to 307 s each on 16 vCPUs (AMD EPYC, Intel Xeon).", "r²SCAN+rVV10 single point on a slab in our DFT code, with a search for lower electronic states, 2 runs (80 to 83 atoms): 243 to 270 s each on 16 vCPUs (Intel Xeon).", "optB88-vdW single point on a slab in our DFT code, with a search for lower electronic states, 2 runs (80 to 83 atoms): 48 to 75 s each on 16 vCPUs (Intel Xeon).", "RPBE single point on a slab in our DFT code, with a search for lower electronic states, 2 runs (80 to 83 atoms): 28 to 61 s each on 16 vCPUs (AMD EPYC, Intel Xeon).", "searches for saddles and their ends with a learned potential, and not DFT (83 atoms): 26 s on one shared H100.", "rev-vdW-DF2 force constants of an adsorbate by finite differences in our DFT code (83 atoms): 314 s on 16 vCPUs (Intel Xeon)."]}